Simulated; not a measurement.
{"material": "amorphous As₈Se₉₂", "nominal_atomic_percent": {"As": 8.0, "Se": 92.0}, "how_its_cells_were_made": "A learned potential (a NEP) cooled 6 melts of about 100 atoms (starting temperature 1200 K) at 0.7 K/ps, under 0.3 GPa, and another, PET-MAD, annealed them. VASP, in r²SCAN+rVV10 without spin, then relaxed each glass's atoms and volume at 0 K. The melts were cooled under a load, which was chosen to bring six trial glasses near their measured densities. So fast a quench leaves more disorder than a real glass has, and the composition may really crystallise or unmix.", "cells": 6, "density": {"method": "The volume that VASP's r²SCAN+rVV10 gave after the learned potential's quench.", "known_error": "It was about 4% under the measured density in 32 chalcogenide glasses and films.", "g_per_cm3": 4.21}, "thermal_conductivity": {"method": "Calculated by the harmonic theory of Allen and Feldman, in r²SCAN+rVV10 without spin, by our plane-wave PAW DFT code. That relaxed each cell's atoms again at its volume, to 0.003 eV/Å, and found its force constants by perturbation theory, at 300 eV and Γ. They were interpolated to 4×4×4 wavevectors, with the long-ranged forces of the Born charges. A mode's diffusivity sums its couplings to the others by the heat flux, and we gave that sum's delta function a Gaussian's standard deviation of 0.34 to 0.35 meV, which is four spacings of the lower half of the modes. The modes have Bose–Einstein statistics, and the structure is frozen at every temperature. Anharmonicity, the long free paths of sound waves, any electrons' heat and a film's interfaces are left out.", "known_error": "It usually reads low, and it failed its check on changes. For about 35 chalcogenide glasses and films at room temperature, it gave a median of about 0.75 of the measured value, and 0.6 to 1.15 for eight in ten. Most bulk selenides read about 0.7, as did Ge₂Sb₂Te₅, the best-measured film, while one laboratory's films and two Te-rich glasses mostly read high. It followed the changes among bulk Ge–Ga–Se glasses, but among like tellurides it did worse than assuming none. Other temperatures are unchecked, and many such glasses soften or crystallise below 600 K.", "numerical_tests": "In tests on about ten chalcogenide cells, another k-point moved the value at 300 K by up to 4%, and the recommended 500 eV by about 1% at most. Leaving out the Born charges' forces lowered it by 2 to 6%. VASP's force constants, with our own sum, gave 7% more in one cell. Twice the atoms moved GeSe₂'s by −1 ± 3%.", "cautions": ["Some of these results are doubtful; see the notes after them."], "at_300_k_w_per_m_k": 0.129, "its_standard_error_over_the_cells": 0.003, "by_cell_at_300_k_w_per_m_k": {"1": 0.13, "2": 0.132, "3": 0.121, "4": 0.133, "5": 0.137, "6": 0.122}, "thermal_diffusivity_at_300_k_mm2_per_s": 0.101, "by_temperature_w_per_m_k": {"100 K": 0.12, "150 K": 0.125, "200 K": 0.127, "250 K": 0.128, "300 K": 0.129, "400 K": 0.13, "500 K": 0.13, "600 K": 0.13}, "notes_on_the_results": {"cautions": ["In cells 2 and 3, some interpolated modes away from Γ are imaginary, and are left out."]}}, "minimum_thermal_conductivity": {"method": "Cahill and Pohl's formula, for comparison, with the speeds of sound from Voigt's averages of VASP's r²SCAN+rVV10 elastic constants. For those a learned potential proposed how the ions follow a strain.", "known_error": "It reads high. For about 35 chalcogenides, the value at 300 K was a median 1.3 times the measured one, and 1.1 to 2.1 for eight in ten. Such cells' Young's moduli average about 14% under the measured ones, so the speeds are probably a little low.", "longitudinal_and_transverse_speeds_km_per_s": [1.97, 1.02], "at_300_k_w_per_m_k": 0.22, "at_high_temperature_w_per_m_k": 0.23}, "thermodynamics": {"method": "Our harmonic sums over the same r²SCAN+rVV10 modes of our DFT code, at constant volume.", "known_error": "They weren't checked against measurements. They leave out anharmonicity, expansion, the glass transition and the configurational entropy.", "heat_capacity_j_per_g_k": {"100 K": 0.23, "150 K": 0.268, "200 K": 0.287, "250 K": 0.297, "300 K": 0.303, "400 K": 0.309, "500 K": 0.312, "600 K": 0.313}, "vibrational_entropy_at_300_k_j_per_k_and_mole_of_atoms": 44.6, "zero_point_energy_mev_per_atom": 24.4}, "vibrations": {"method": "Our sums over the same harmonic r²SCAN+rVV10 modes and Allen–Feldman diffusivities of our DFT code, with the cells pooled. A participation ratio is 1 where all atoms share a mode's energy equally.", "known_error": "They weren't checked against measurements. In four cells of various glasses, VASP's wavenumbers agreed within about 5 cm⁻¹ (root mean square). So small a cell describes the lowest band poorly, and overstates a localised mode's participation ratio.", "columns": ["per cent of the modes", "their mean diffusivity in mm²/s", "per cent of the conductivity at 300 K", "their mean participation ratio at Γ", "per cent of the infrared intensity at Γ, by the Born charges of every cell"], "by_wavenumber_per_cm": {"0 to 20": [4.3, 0.353, 15.7, 0.44, 0.4], "20 to 40": [12.1, 0.237, 29.6, 0.51, 2.3], "40 to 60": [12.9, 0.163, 21.6, 0.49, 4.0], "60 to 80": [9.9, 0.114, 11.6, 0.43, 5.1], "80 to 100": [8.9, 0.09, 8.2, 0.39, 6.1], "100 to 120": [8.7, 0.063, 5.6, 0.31, 4.7], "120 to 140": [7.1, 0.035, 2.5, 0.22, 5.6], "140 to 160": [1.7, 0.012, 0.2, 0.1, 1.3], "160 to 180": [0.4, 0.002, 0.0, 0.03, 2.6], "180 to 200": [0.6, 0.003, 0.0, 0.04, 1.9], "200 to 220": [5.0, 0.015, 0.7, 0.11, 16.1], "220 to 240": [7.7, 0.023, 1.7, 0.18, 19.5], "240 to 260": [9.5, 0.019, 1.7, 0.17, 15.3], "260 to 280": [9.8, 0.012, 1.1, 0.12, 11.1], "280 to 300": [1.3, 0.002, 0.0, 0.03, 3.1], "300 to 320": [0.1, 0.001, 0.0, 0.02, 0.9]}}, "dielectric_response": {"method": "Perturbation theory in r²SCAN+rVV10 by our DFT code, on one shifted k-point, with the ions' part from the harmonic modes at Γ. One soft mode can dominate that part in a cell, so these are medians over every cell.", "known_error": "These weren't checked against measurements, and defect levels in a quenched cell's gap can inflate them. In 99 chalcogenide cells the electronic constant was a median 6% above that of a method in VASP, and the static one 9%.", "electronic_dielectric_constant": 7.35, "static_dielectric_constant": 9.2, "mean_born_charges_e": {"As": 1.58, "Se": -0.14}}, "run_times": ["r²SCAN+rVV10 relaxation, perturbation theory with a field and Allen–Feldman sums in our DFT code, 6 runs (100 atoms): 1,149 to 1,498 s each on 16 vCPUs (AMD EPYC)."]}